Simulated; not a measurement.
{"formula": "Mg6PdO8", "space_group": "Fm-3m", "property": "Seebeck coefficient against doping and temperature", "of": {"carriers": "electrons"}, "method": {"name": "Boltzmann equation at a constant relaxation time, on r²SCAN's bands with spin–orbit coupling", "program": "The DFT code and BoltzTraP2 26.3.1", "known_error": "In our only tests with gaps over 1 eV in r²SCAN, on three oxides and TiCoSb, whose gaps reach 2.2 eV, it fell short of all 14 measured coefficients, typically by a third."}, "notes": ["BoltzTraP2 interpolated the bands from 37 k-points that symmetry leaves distinct, and misses further points near the edges by about 1 meV.", "Each mass is that of one parabolic band with as many electrons and the same conductivity or Seebeck coefficient.", "While one sign of carrier conducts, the coefficient depends on how the relaxation time changes with energy, and not on its length. The second set of values has scattering in proportion to the density of states, which in doped crystals missed measurements by more, nearly always falling short, and sometimes had the wrong sign.", "The highest power factor is sought among the dopings of 10¹⁷ to 10²¹ per cm³ that give the coefficient the carriers' own sign, and leave the Fermi level within 0.5 eV of the gap.", "Doping only moves the Fermi level in the static crystal's bands, which is crude at 10²¹ per cm³. Phonon drag and polarons are left out, and whether the crystal can be so doped or so heated isn't calculated.", "The remaining notes are on the crystal's structure and ground state.", "In our tests on compounds of Rh, Ir, Pd, Pt or Au with oxygen or a halogen, the gap in r²SCAN was typically 30 to 50% narrower than HSE06's, which may itself be too wide."], "values": {"net_doping_per_cm3": [1e+18, 1e+19, 1e+20, 1e+21], "seebeck_coefficient_microvolt_per_K": {"300 K": [-568, -371, -184, -54], "600 K": [-660, -462, -268, -101], "900 K": [-711, -513, -316, -135]}, "seebeck_coefficient_with_scattering_by_density_of_states_microvolt_per_K": {"300 K": [-514, -318, -138, -21], "600 K": [-602, -405, -212, -50], "900 K": [-653, -455, -259, -82]}, "conductivity_over_relaxation_time_1e18_per_ohm_m_s": {"300 K": [0.031, 0.31, 3.0, 26], "600 K": [0.028, 0.28, 2.8, 23], "900 K": [0.025, 0.25, 2.4, 21]}, "fermi_level_above_the_conduction_band_bottom_eV": {"300 K": [-0.11, -0.05, 0.03, 0.18], "600 K": [-0.27, -0.15, -0.02, 0.16], "900 K": [-0.46, -0.28, -0.1, 0.13]}, "conductivity_mass_in_electron_masses": {"300 K": [0.91, 0.91, 0.93, 1.1], "600 K": [1.0, 1.0, 1.0, 1.2], "900 K": [1.1, 1.1, 1.2, 1.4]}, "seebeck_mass_in_electron_masses": {"300 K": [1.8, 1.8, 1.8, 1.8], "600 K": [1.8, 1.8, 1.8, 1.8], "900 K": [1.8, 1.8, 1.8, 1.8]}, "highest_power_factor_over_relaxation_time_1e10_W_per_m_K2_s": {"300 K": 11, "600 K": 27, "900 K": 40}, "doping_at_that_power_factor_per_cm3": {"300 K": 2e+20, "600 K": 4e+20, "900 K": 7e+20}, "seebeck_coefficient_at_that_power_factor_microvolt_per_K": {"300 K": -133, "600 K": -153, "900 K": -166}, "gap_of_these_bands_eV": 2.51}, "structure": {"cell": {"a": 8.429}, "sites": [["Mg", "24d", 0, 0.25, 0.25], ["Pd", "4a", 0, 0, 0], ["O", "8c", 0.25, 0.25, 0.25], ["O", "24e", 0.2377, 0, 0]], "relaxed_in": "r²SCAN", "starting_structure": "a guess, made by putting other elements into another crystal's structure, and relaxing or resizing it with learned potentials"}, "ground_state": {"method": "r²SCAN", "program": "dft", "energy_above_hull_meV_per_atom": 0, "magnetic_order": "none"}, "notes_on_the_results": {"notes": ["The bands have a gap of 2.51 eV, against a gap of 2.57 eV without spin–orbit coupling.", "Within 0.3 eV of their bottom, the conduction bands have minima at X (3 valleys). Valleys with a barrier of under 15 meV between them count as one."]}, "run_times": {"this_property": ["r²SCAN+SOC single point with band energies, 2 runs (15 atoms, 4×4×4 k-mesh): 7 s (bands at 20 k-points) and 8 s (bands at 41 k-points) on 16 vCPUs.", "BoltzTraP2, band interpolation and Boltzmann transport (15 atoms, 11 bands, 37 irreducible k-points): 6 s on 4 vCPUs (AMD EPYC).", "BoltzTraP2, band interpolation and search for valleys (15 atoms, 11 bands, 37 irreducible k-points): 3 s on 4 vCPUs (AMD EPYC).", "Together these used 4.6 vCPU-minutes."]}}